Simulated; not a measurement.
{"formula": "FeTh2S5", "space_group": "C2/c", "property": "magnetic ordering temperature, exchange couplings and magnons", "method": {"name": "r²SCAN linear response, with a classical Monte Carlo", "program": "The DFT code and UppASD 6.0.2", "known_error": "On insulators it came within a fifth of the measured ordering temperature for 10 of 16 in our first test, but within a quarter for only 3 of 11 in a second, where it gave 0.5 to 5 times the measured one."}, "notes": ["The spins are turned slightly, with all the electrons free to relax, and the energy is mapped on E = −Σ J e·e over pairs of unit vectors, so a positive J favours parallel spins.", "The magnons are from linear spin-wave theory without anisotropy.", "The response is on a k-mesh of 90 points, with 172 empty bands and a smearing of 0.05 eV.", "The Curie–Weiss temperature is much rougher than an ordering temperature, and can have the wrong sign where couplings compete.", "A coupling's neighbours are the number of such pairs that an atom of its first site has, on average.", "With the same couplings, quantum spins S would have mean-field and Curie–Weiss temperatures (S + 1)/S times as large as these classical ones.", "For Cr, Mn, Fe and Ni, r²SCAN's couplings are about 1.1 to 1.7 times too strong (judging by Alaei et al., arXiv:2504.15764). Classical spins order too low, which partly hides that in the temperature.", "The values leave out spin–orbit coupling.", "The remaining notes are on the crystal's structure and ground state.", "r²SCAN can choose the wrong magnetic order, or give one to a crystal that really has none."], "caution": "The crystal's structure or ground state is in some doubt; see the notes after the results.", "values": {"neel_temperature_K": 143, "mean_field_temperature_K": 217, "curie_weiss_temperature_K": -197, "model_keeps_the_order": true, "magnon_bandwidth_meV": 32, "fastest_magnon_speed_km_per_s": 17, "slowest_magnon_speed_km_per_s": 8.4, "mean_spins_with_what_they_induce_μB": {"Fe": 3.84}, "chief_couplings": [{"pair": "Fe–Fe", "distance_Å": 4.83, "neighbours": 4, "spins": "opposed", "J_meV": -12.2}, {"pair": "Fe–Fe", "distance_Å": 6.45, "neighbours": 2, "spins": "parallel", "J_meV": -0.5}, {"pair": "Fe–Fe", "distance_Å": 7.19, "neighbours": 2, "spins": "parallel", "J_meV": 1.2}, {"pair": "Fe–Fe", "distance_Å": 7.92, "neighbours": 2, "spins": "opposed", "J_meV": -2.2}, {"pair": "Fe–Fe", "distance_Å": 9.66, "neighbours": 4, "spins": "parallel", "J_meV": 0.7}]}, "structure": {"cell": {"a": 15.027, "b": 6.45, "c": 7.192, "beta": 97.11}, "sites": [["Fe", "4c", 0.25, 0.25, 0], ["Th", "8f", 0.1066, 0.2221, 0.5776], ["S", "4e", 0, 0.0734, 0.25], ["S", "8f", 0.0914, 0.3729, 0.9331], ["S", "8f", 0.2211, 0.0733, 0.3103]], "relaxed_in": "r²SCAN", "starting_structure": "a calculated one from the Materials Project"}, "ground_state": {"method": "r²SCAN", "program": "dft", "energy_above_hull_meV_per_atom": 20, "magnetic_order": "antiferromagnetic"}, "notes_on_the_results": {"notes": ["In this calculation it is an insulator.", "All of one atom's couplings add up to: Fe +56.2 meV. In such a sum each counts as positive where it favours this order. The model fades them out between 7 and 14 Å, and each sum is of the faded ones, though the chief couplings are given whole. In the model, parallel spins lie 54 meV per spin above this order, with the structure held.", "In the model this order is stable against every small turn, so no spiral, canting or other order lies lower.", "The remaining notes are on the crystal's structure and ground state.", "Without a U, the gap in r²SCAN of a compound with moments on an open d shell can be several times too narrow."]}, "run_times": {"this_property": ["r²SCAN single point (16 atoms, 48 k-points, spin-polarised, light settings): 10 s on 16 vCPUs (AMD EPYC).", "r²SCAN single point with exchange couplings (16 atoms, 90 k-points, spin-polarised): 5.6 min on 16 vCPUs (AMD EPYC).", "UppASD, classical Heisenberg Monte Carlo temperature scan with the model's ground state and spin waves (2 spins and 62 couplings per cell, supercells of some thousands of spins): 17 s on 16 vCPUs (AMD EPYC).", "Together these used 97 vCPU-minutes."]}}